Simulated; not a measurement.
{"fragment": "Ru(chd)(CO)2", "formula": "RuC8H8O2", "abbreviations": {"chd": "1,3-cyclohexadiene, C6H8"}, "face": "Ru(0001)", "about": "Part of a network of reactions for the thermal atomic layer deposition of Ru on itself. The slab was cut from the crystal at rev-vdW-DF2's lattice (a = 2.711, c = 4.276 Å), and is 6.4 Å thick, with its lowest 50% of atoms held. In rev-vdW-DF2's tests of this slab with Cl, CO and an adatom, a finer k-mesh than the energies' moved an energy of adsorption by up to 0.01 eV (0.5%), a wider cell (where the site was the same) by 0.01 eV (0.6%), and more held layers by 0.07 eV (3.3%), where the percentages are of those energies' mean size.", "method": "Plane-wave PAW DFT. rev-vdW-DF2 made the structures and vibrations, from starts that learned potentials proposed, and r²SCAN+rVV10, optB88-vdW and RPBE are single points on those structures. optB88-vdW is close kin to rev-vdW-DF2, so their agreement shows little, and RPBE has no dispersion, so it binds large fragments too weakly. A star marks what is adsorbed. Each fragment is alone in its cell on a clean face, where a film that grows is crowded and rough. Energies are electronic, with no zero-point energy unless they say so. The slab is Ru100, with its lowest 50 atoms held, in a cell of 1.59 nm² by 25 Å, with a dipole correction. Its k-mesh is 2×2 shifted for structures and 3×3 shifted for energies, which are extrapolated from a Gaussian smearing of 0.2 eV. Each energy had a search for lower electronic states. rev-vdW-DF2's also tested for a magnet, and the other methods have spin only where it found one. Free molecules and solids were relaxed in rev-vdW-DF2 too, in cells and meshes of their own, and each method has one cutoff for them and the slab. Atoms count as bonded within 1.22 times the sum of their covalent radii plus 0.1 Å, and hollows of different stacking aren't told apart. Wavenumbers are with the slab held still, so by the reduced mass the stretch of a bond to one of its atoms is too low, by up to about half where that atom is much the lighter.", "search": "The learned potential PET-MAD relaxed 64 starts, which were made by docking it at random sites. It then tried 32 changes to the lowest. Another learned potential relaxed 96 more starts. DFT relaxed 4 of the proposed structures.", "known_errors": ["Against 9 binding energies of H, O and small molecules on Ru, Rh and Ir, derived from measurements, the mean absolute error was 0.33 eV (29% of the mean size) in rev-vdW-DF2, 0.49 (43%) in r²SCAN+rVV10, 0.33 (29%) in optB88-vdW and 0.29 (25%) in RPBE. In rev-vdW-DF2, all of them were too strong. RPBE's error is mostly that of NH₃ and two alkanes, which it binds too weakly or not at all. In rev-vdW-DF2, 7 differences between them of over 0.2 eV (0.61 on average) were 25% off, and 100% had the right sign. So rev-vdW-DF2 missed our pass mark (0.2 eV and 25%, with differences under 50% off and 85% right in sign). Trends between faces are barely tested. No measured case had a halogen, a precursor or a large ligand, or was on Mo or a compound.", "In all 26 whole reactions that were checked against tabulated enthalpies (of metal halides, carbonyls and RuO₄), all four methods put the way from the gaseous precursor to the film too far uphill, by a mean 1.6 to 1.9 eV a molecule (47% to 57% of the mean size). Their spread doesn't show this error, and how it's shared among the steps is unknown.", "A random 75 early fragments were searched again, about three times as hard and from another seed. In rev-vdW-DF2 that found a state over 0.1 eV lower (3% of a mean formation energy) in 6 of them, by at most 0.8 eV. The larger ones among them had had about 50 to 65 starts on PET-MAD, where later ones have 112."], "first_starts_that_became_something_else_on_PET-MAD": {"Ru([O][C]12[CH][CH][CH2][CH2][CH]1[CH]2)(CO)*": 1, "Ru(cyclo[CCHCH2CH2CHCH])(CO)2* + H*": 1, "Ru(cyclo[C(CHCH)(O)CHCH2CH2CH])(CO)*": 1}, "formation_energy_eV": {"reaction": "Ru(solid) + 8 CH4(g) + 2 H2O(g) → Ru(chd)(CO)2* + 14 H2(g)", "rev-vdW-DF2": 7.03, "r²SCAN+rVV10": 7.85, "optB88-vdW": 6.96, "RPBE": 9.95, "range": "2.99 eV, 38% of their mean size (0.89 eV without RPBE)", "signs": "agree"}, "in_rev-vdW-DF2": {"bonded": "Ru to 3 Ru; C to 3 Ru (×2); O to 1 Ru (×2)", "bonds_to_the_slab_Å": {"Ru1–Ru(s)": [2.57, 2.61, 3.03], "C16–Ru(s)": [2.13, 2.16, 2.36], "O17–Ru(s)": [2.17], "C18–Ru(s)": [2.09, 2.33, 2.38], "O19–Ru(s)": [2.25]}, "own_bonds_Å": {"Ru1–C2": 2.19, "Ru1–C4": 2.21, "C2–C4": 1.43, "Ru1–C6": 2.31, "C4–C6": 1.41, "C6–C8": 1.51, "C8–C11": 1.54, "Ru1–C14": 2.22, "C2–C14": 1.42, "C11–C14": 1.51, "Ru1–C16": 2.04, "C16–O17": 1.26, "Ru1–C18": 2.02, "C18–O19": 1.25}, "bader_charge_e": -0.82, "bader_charges_e": {"Ru1": 0.56, "C2": -0.09, "C4": -0.1, "C6": -0.11, "C8": 0.05, "C11": 0.05, "C14": -0.09, "C16": 0.34, "O17": -1.06, "C18": 0.44, "O19": -1.08}, "work_function_eV": {"clean": 5.29, "with_it": 4.66}, "d_band_centre_of_the_bonded_atoms_when_clean_eV": -1.46, "largest_move_of_a_slab_atom_Å": 0.12, "wavenumbers_cm-1": "49 53 72 95 118 142 150 161 170 228 257 275 306 311 353 376 391 400 430 456 481 520 547 584 768 810 827 839 874 904 931 982 998 999 1063 1123 1138 1167 1220 1259 1307 1330 1338 1400 1412 1419 1425 1446 1465 2900 2916 2937 2963 3042 3067 3084 3103", "poses_and_their_eV_above_it_on_the_structures_mesh": [["Ru to 3 Ru; C to 3 Ru (×2); O to 1 Ru (×2)", 0.0], ["Ru to 4 Ru; C to 3 Ru (×2); O to 1 Ru (×2)", 0.04], ["Ru to 3 Ru; C to 1 Ru (×2)", 0.2]], "structure_Å": "Ru1 0.00 0.00 2.15; C2 -0.44 -0.09 4.29; H3 -1.42 0.27 4.62; C4 -0.27 -1.43 3.82; H5 -1.13 -2.11 3.73; C6 0.99 -1.76 3.28; H7 1.08 -2.72 2.76; C8 2.26 -1.19 3.86; H9 2.56 -1.83 4.71; H10 3.07 -1.29 3.12; C11 2.10 0.27 4.30; H12 2.77 0.93 3.72; H13 2.39 0.40 5.36; C14 0.68 0.76 4.13; H15 0.52 1.83 4.30; C16 0.71 1.82 1.58; O17 0.80 2.97 2.10; C18 -1.94 0.25 1.67; O19 -2.93 0.79 2.20; Ru(s) 0.81 -1.22 0.00; Ru(s) -0.64 1.24 0.00; Ru(s) -1.92 -1.14 0.10; Ru(s) 0.74 3.60 0.03; Ru(s) 2.10 1.16 0.10; Ru(s) -3.38 1.22 0.03"}, "run_times": ["a search for a fragment's poses with the learned potential PET-MAD (119 atoms): 388 s on 16 vCPUs (AMD EPYC).", "relaxations with a learned potential, and not DFT (119 atoms): 27 s on one shared H100.", "rev-vdW-DF2 relaxation of a slab, 5 runs (100 to 119 atoms): 82 to 804 s each on 16 vCPUs (AMD EPYC).", "rev-vdW-DF2 single point on a slab, with a search for lower electronic states, 2 runs (100 atoms): 47 to 779 s each on 16 vCPUs (AMD EPYC).", "r²SCAN+rVV10 single point on a slab, with a search for lower electronic states, 2 runs (100 to 119 atoms): 266 to 329 s each on 16 vCPUs (AMD EPYC).", "optB88-vdW single point on a slab, with a search for lower electronic states, 2 runs (100 to 119 atoms): 78 to 123 s each on 16 vCPUs (AMD EPYC).", "RPBE single point on a slab, with a search for lower electronic states, 2 runs (100 to 119 atoms): 54 to 106 s each on 16 vCPUs (AMD EPYC).", "a run of the DFT code that needed more memory (119 atoms): 866 s on 16 vCPUs (AMD EPYC).", "rev-vdW-DF2 single point on a slab, with a search for lower electronic states (119 atoms): 361 s on 32 vCPUs (AMD EPYC).", "rev-vdW-DF2 force constants of an adsorbate by finite differences in the DFT code, 4 runs (119 atoms): 740 to 1,015 s each on 16 vCPUs (AMD EPYC)."]}